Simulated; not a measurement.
{"formula": "BaAg4Al4", "space_group": "P4_2/nmc", "property": "Bader charges", "method": {"name": "r²SCAN, with Bader's analysis of the density", "program": "our DFT code", "known_error": "In our tests on over 100 crystals, our DFT code's and VASP's mean charges of an element differed by 0.01 e in the median, and by about 0.3 e at most, in perchlorates, where our DFT code's match a calculation with all the electrons."}, "notes": ["A Bader charge is not an oxidation state: in a salt it's usually smaller, and in an alloy it also counts how the atoms share the space.", "Our own script averages the atoms' charges, and gives any maximum of the density on a bond between two like atoms of a non-metal or metalloid to those atoms.", "Electrons between the atoms, as in an electride, count as an atom's unless the density has a maximum there."], "structure": {"origin_choice": 2, "cell": {"a": 6.314, "c": 9.214}, "sites": [["Ba", "2a", 0.75, 0.25, 0.75], ["Ag", "8g", 0.25, 0.0343, 0.5569], ["Al", "8g", 0.25, 0.0186, 0.8458]], "relaxed_in": "r²SCAN", "starting_structure": "a calculated one from the Alexandria database"}, "values": {"mean_charges_e": {"Ba": 1.24, "Ag": -1.23, "Al": 0.92}, "mean_basin_volumes_Å3": {"Ba": 25.9, "Ag": 25.7, "Al": 13.7}}, "ground_state": {"method": "r²SCAN", "program": "our DFT code", "energy_above_hull_meV_per_atom": 45, "magnetic_order": "none"}, "run_times": {"this_property": ["Our DFT code, r²SCAN single point with Bader charges (18 atoms, 256 k-points): 17 s on 16 vCPUs (AMD EPYC)."]}}